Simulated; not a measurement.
{"formula": "Sc2Mg3Ag3", "space_group": "R3m", "property": "optical response and colour of a metal", "method": {"name": "r²SCAN", "program": "dft", "known_error": "In our tests on 21 metals, its reflectance near 633 nm missed the measured one by 4 percentage points in the median, but by 19 to 28 in copper, TiN and AuAl₂, and in an earlier test by 38 in VN."}, "notes": ["The spectrum is that of independent particles, without local fields or spin–orbit coupling. The free electrons' damping isn't calculated, but taken as 0.1 eV. The transitions between bands are smeared by 0.1 eV, and their lifetimes, which would smooth peaks and dips, are left out.", "A reflectance is a flat surface's at normal incidence, and the colour is that of its mirror reflection in daylight. They and ε are means over polarisations. The film is free-standing and has that mean ε, and the sunlight is AM1.5G. The sphere is far smaller than the wavelength, and a value for a range is a mean over photon energy.", "r²SCAN puts the filled d bands of Ag too high, so any transitions from them begin too low, in a true metal by some tenths of an eV.", "The lowest plasmon is taken as the first energy at which ε₁ rises through zero with an ε₂ under 2, or under 5 if that zero is sharp. The strongest peak of energy loss can lie far higher. Over 8 eV ε₁ often grazes zero, so the plasmon can be many eV wide, and another zero could have counted. Its energy hasn't been tested against measurement."], "structure": {"cell": {"a": 4.802, "c": 23.531}, "sites": [["Sc", "3a", 0, 0, 0], ["Sc", "3a", 0, 0, 0.4886], ["Mg", "3a", 0, 0, 0.2401], ["Mg", "3a", 0, 0, 0.6179], ["Mg", "3a", 0, 0, 0.747], ["Ag", "3a", 0, 0, 0.1209], ["Ag", "3a", 0, 0, 0.3631], ["Ag", "3a", 0, 0, 0.8739]], "relaxed_in": "r²SCAN", "starting_structure": "a calculated one from the Alexandria database"}, "values": {"unscreened_plasma_energy_of_free_electrons_eV": 4.02, "least_unscreened_plasma_energy_over_polarisations_eV": 3.93, "polarisation_of_plasmon_and_onset": "none, as they are those of the mean ε", "lowest_plasmon_eV": 11.69, "interband_onset_eV": null, "reflectance_percent": {"450 nm": 47, "550 nm": 53, "633 nm": 54, "650 nm": 55}, "permittivity_at_633_nm": {"ε1": -4.4, "ε2": 11}, "interband_ε2": {"0.5 eV": 83, "0.75 eV": 47, "1 eV": 30, "1.25 eV": 18, "1.5 eV": 11, "2 eV": 11, "3 eV": 7.7, "5 eV": 8.5}, "plasmonic_quality_−ε1/ε2_at_633_nm": 0.39, "colour_CIELAB": {"L*": 77, "a*": 1, "b*": 6, "C*": 6}, "sunlight_absorbed_by_an_opaque_piece_percent": 37, "daylight_through_a_10_nm_film_percent": 38, "width_of_hyperbolic_range_eV": 0.0, "absorption_of_a_small_sphere_in_water_um2_per_um3": {"400 to 700 nm": 27, "700 to 1350 nm": 6.7}, "mean_interband_ε2_from_800_to_2500_nm": 35}, "ground_state": {"method": "r²SCAN", "program": "dft", "energy_above_hull_meV_per_atom": 3, "magnetic_order": "none"}, "notes_on_the_results": {"notes": ["The free electrons' plasma energy is 4.02 eV (3.9 across c and 4.2 along c). The mean ε₁ first rises through zero at 3.55 eV, but with an ε₂ of 7.7 that is too damped to count as a plasmon. The lowest zero that is sharp, or has little loss, is the plasmon at 11.69 eV.", "Up to 8 eV, the mean ε₂ of the transitions between bands has a local peak of 9.8 at 4.4 eV. It is already over 1 at 0.3 eV, the lowest energy that is looked at, so no onset is given. A clear window, in which it stays under 1 just above the plasmon, is looked for only where the plasmon lies under 5 eV.", "The absorption of a small sphere of it in water has no strong, clear peak between 0.5 and 5 eV, but rises to 63 μm² per μm³ by 5 eV. The sphere's plasmon needs ε₁ near −3.5 and a small ε₂.", "From 3.50 eV to 3.82 eV, ε₁ is negative for one polarisation and positive for another. But to count as hyperbolic it has to be larger in size than ε₂ in both, and no such range is 0.05 eV wide. Within that stretch it comes nearest at 3.72 eV, where ε is −0.41 + 7.8i across c and 0.95 + 7.4i along c."]}, "run_times": {"this_property": ["r²SCAN single point with independent-particle optics (8 atoms, 500 k-points, 56 empty bands): 65 min on 4 vCPUs (AMD EPYC)."]}}